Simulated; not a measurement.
{"formula": "KMgF3", "space_group": "Pm-3m", "property": "the electronic and static permittivities, Born charges and optical vibrations at Γ", "method": {"name": "the dielectric response, starting from the crystal as relaxed in LDA", "program": "our DFT code", "run_in": "LDA", "as_run": ["Our DFT code calculated the response to a field and the vibrations at Γ by perturbation theory in LDA, for the relaxed crystal."], "by_quantity": ["birefringence: LDA, of the electrons alone, at long wavelengths; in size", "refractive index: LDA, of the electrons alone, at long wavelengths"], "in_general": "Perturbation theory gives the electronic permittivity and, except in most magnets, the Born charges. Where it can't take the ground state's functional, another stands in. Harmonic vibrations give the ions' part. Against measurements, r²SCAN's electronic permittivity was typically 5% off (HSE06's 2%), at worst 31% high or 66% low, and the top frequency 3%. Across 120 crystals, r²SCAN's static permittivity was typically 4% off below 20, and 21% above. Our DFT code gives the electrons' response and force constants. A repeat uses VASP. Our own scripts take slopes where runs give only forces or Berry phases, impose symmetry and sum rules, find the modes, and apply Gonze and Lee's formulas."}, "notes": ["Our DFT code calculated the response to a field and the vibrations at Γ by perturbation theory in LDA, for the relaxed crystal."], "structure": {"cell": {"a": 3.908}, "sites": [["K", "1a", 0, 0, 0], ["Mg", "1b", 0.5, 0.5, 0.5], ["F", "3c", 0, 0.5, 0.5]], "relaxed_in": "LDA", "starting_structure": "a measured one from the Crystallography Open Database"}, "values": {"electronic_permittivity": 2.16, "static_permittivity": 6.6, "refractive_index": 1.47, "birefringence": 0, "lowest_optical_vibration_at_Γ_in_cm⁻¹": 156, "highest_vibration_at_Γ_without_the_longitudinal_shift_in_cm⁻¹": 513, "highest_vibration_at_Γ_with_the_longitudinal_shift_in_cm⁻¹": 595}, "notes_on_the_results": {"notes": ["Electronic permittivity ε∞, with the ions held: 2.16. Well below the gap and above the vibrations, the mean gives a refractive index of 1.470.", "Born charges in e, as means over directions: K +1.19, Mg +1.99, F −1.06.", "Static permittivity, with the ions free and the cell held: 6.63. Of the 4.46 that the ions add to the mean, 2.65 comes from the vibration at 156 cm⁻¹ (kinetic energy 67% K and 28% F), 1.26 from that at 286 cm⁻¹ (58% F and 41% Mg) and 0.55 from that at 513 cm⁻¹ (67% F and 33% Mg). The polar vibrations' mean frequency, weighted by what each adds and taken over inverse squares, is 188 cm⁻¹.", "Optical vibrations at Γ, without the longitudinal shift, in cm⁻¹: 156* (×3), 186 (×3), 286* (×3), 513* (×3). Those marked * are infrared-active. The lowest one's kinetic energy is 67% K and 28% F, and the highest one's 67% F and 33% Mg. With the field that a long polar wave brings, the highest frequency in any direction is 595 cm⁻¹, and that vibration's kinetic energy is 53% F and 46% Mg."]}, "run_times": {"this_calculation": ["Our DFT code, LDA DFPT Γ-point phonons, permittivity and Born charges with their ground state (5 atoms, 128 k-points): 7 s on 4 vCPUs (AMD EPYC)."]}}